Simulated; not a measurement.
{"material": "amorphous SiO₂/largely crystalline HfO₂ with an oxide layer of 75% Al and 25% Ac", "family": "dipole layers between amorphous silica and largely crystalline hafnia", "design": {"dopant": "Ac", "codopant": "Al", "share": 75}, "added_cations_1e14_per_cm2": {"Ac": 1.81, "Al": 5.44}, "method": "Learned potentials made this structure. NEP89 quenched the two films, and PET-MAD relaxed them, and then, with every mass set to 25 u, melted the middle of the stack at 5000 K, held it at 3200 K for 4.5 ps, cooled it to 1400 K in 9 ps and then to 100 K, and relaxed it. r²SCAN at 500 eV (PAW, Γ point, dipole correction) then relaxed it for up to 12 steps, towards 0.12 eV/Å. Atoms tagged 0 stayed where the potentials put them, and those tagged 2 moved as one body. The undoped stacks' and crystalline oxides' values were calculated beforehand in the DFT code, with the same PAW files. A threshold shift is the vacuum step of a blank, which is the same stack with a layer of HfO₂, less this stack's.", "check_against_measurements": "This method missed its check: for six elements, differences between mean shifts were 0.32 V off, where 0.25 was allowed and predicting no change gives 0.44. That supports a large change's direction, and not its size. The other quantities are unchecked. No measured shift was compared for Ac. Measured with Al alone, in other stacks: +40 mV for each 10¹⁴/cm² (Suarez-Segovia et al., IEEE Electron Device Letters), and +0.12 V for 0.56 nm of its oxide (Zheng et al., IEEE Transactions on Electron Devices, 2022).", "limits": "There is no silicon channel, gate metal or fixed charge, and the layer was put at the interface by hand. The potentials have no explicit long-range electrostatics. PET-MAD's energies favour large dipoles more than r²SCAN's do, so it probably exaggerates differences between layers. The slab's free faces can set its gap. The melt's height is fixed by an assumed volume for each oxide, which the added thickness mostly repeats.", "note": "This is one small glass. Its step scatters from glass to glass by 0.6 to 1.2 V, depending on the layer, so only the mean of many is a prediction. A state's shares are as the DFT code divides it among the atoms, and another division would give other shares.", "zero_of_the_shifts": "The blank only adds HfO₂ to HfO₂, which should shift nothing, yet its vacuum step lies 0.26 ± 0.05 V from that of the stack with no layer, for an unknown cause. So the zero of these shifts is unsure by about that much, and those from the blank were mostly more negative than the measured ones. This layer's mean shift is negative from the blank and positive from the stack with no layer, so the calculation doesn't show which way it moves a threshold.", "threshold_shift_of_all_cells_V": {"mean": -0.082, "standard_error": 0.082, "cells": 128, "mean_from_the_stack_with_no_layer": 0.183}, "r2SCAN": {"vacuum_step_hafnia_less_silica_eV": -0.24, "slab_gap_eV": 4.002, "highest_filled_state_shares": {"O": 0.96, "Si": 0.0, "Hf": 0.04, "Ac": 0.0, "Al": 0.0}, "lowest_empty_state_shares": {"O": 0.53, "Si": 0.03, "Hf": 0.4, "Ac": 0.01, "Al": 0.02}, "threshold_shift_V": -2.146, "largest_force_left_eV_per_angstrom": 0.069, "dopants": {"Ac": {"effective_coordination_number": 5.03, "oxygen_bond_angstrom": 2.52, "share_of_its_oxygens_on_Si": 0.75, "share_of_its_oxygens_on_Hf": 0.42}, "Al": {"effective_coordination_number": 4.22, "oxygen_bond_angstrom": 1.796, "share_of_its_oxygens_on_Si": 0.33, "share_of_its_oxygens_on_Hf": 0.71}}, "Si_O_Si_bridges": 39, "oxygens_on_one_Si": 18, "O_O_bonds": 0}, "structure_from_the_learned_potentials": {"cell_angstrom": [10.5, 10.5, 29.0], "elements": "O Si Si Si O O O Si O O O Si Si O Si O Si Si Si O Si O O Si O O O Si Si O O O O O Si O O Si O O Si O O O O Si O O Si O O O O Si O Si O O O Si Si O O Si O O O O O O O O Hf O O Hf O O O O Hf O O Hf Hf O Hf O O O Hf O Hf O O O O O Hf O Hf O O O Hf O O Hf O O Hf Hf O O Hf O O O O Hf Hf O O O O Hf O Hf O O Hf O O O Hf O O O Hf O Hf O O Hf Ac O Al O Al O O O O O Al O Al O Al Ac O O O Al", "tags": "11100011111001000110111001011001110001011000001100101011000001110010000121212211121221122211111221212111221211112122221122111122221211222222112111111111111111111111", "positions_angstrom": [[5.648, 3.576, 14.792], [3.688, 4.745, 11.44], [6.564, 7.149, 9.211], [1.159, 3.825, 6.048], [6.919, 7.622, 6.064], [6.469, 1.469, 6.285], [9.864, 4.475, 10.034], [9.517, 4.568, 13.222], [7.691, 9.779, 15.143], [7.58, 0.684, 11.202], [3.332, 8.788, 11.068], [8.874, 3.632, 6.374], [10.361, 4.846, 8.549], [7.739, 1.986, 14.666], [3.841, 4.795, 5.852], [1.033, 4.197, 7.635], [7.846, 0.888, 6.963], [6.133, 0.498, 11.902], [4.464, 9.369, 10.069], [4.77, 3.497, 5.453], [8.271, 4.496, 10.431], [9.785, 1.132, 9.937], [5.74, 7.858, 14.68], [8.081, 8.376, 6.948], [1.217, 0.791, 8.285], [8.282, 4.623, 12.046], [1.856, 8.238, 7.466], [10.274, 9.315, 18.11], [0.394, 0.055, 9.449], [8.982, 2.022, 6.667], [10.392, 9.069, 8.917], [4.899, 5.429, 12.388], [5.604, 8.126, 10.133], [8.964, 8.257, 12.798], [2.26, 1.358, 7.182], [3.602, 4.779, 7.451], [3.718, 9.927, 8.675], [8.201, 1.429, 9.922], [2.317, 4.683, 5.26], [7.762, 3.018, 9.968], [6.183, 2.119, 14.279], [7.567, 8.204, 8.507], [1.594, 2.268, 6.033], [10.159, 4.002, 5.422], [4.715, 6.122, 5.53], [6.066, 3.047, 6.336], [1.135, 8.353, 12.398], [5.098, 0.227, 10.677], [0.318, 7.854, 7.941], [0.245, 6.421, 8.715], [2.534, 5.862, 11.282], [8.157, 9.908, 6.406], [1.303, 10.406, 10.766], [4.162, 3.597, 8.393], [0.071, 5.697, 12.791], [10.292, 8.825, 13.434], [7.372, 3.883, 5.812], [3.384, 2.216, 7.994], [7.768, 0.681, 8.548], [3.17, 9.232, 7.299], [5.41, 7.195, 6.54], [4.076, 4.042, 9.989], [7.348, 5.891, 10.012], [2.17, 9.592, 11.856], [5.585, 6.609, 8.055], [2.811, 0.039, 6.406], [3.176, 3.704, 12.646], [9.612, 7.793, 6.82], [8.996, 4.578, 7.696], [4.389, 8.449, 6.608], [5.712, 3.369, 7.908], [0.331, 8.163, 14.78], [4.217, 0.031, 23.312], [8.536, 7.2, 16.3], [5.689, 0.032, 21.927], [2.987, 10.415, 19.507], [2.924, 8.788, 23.684], [8.209, 7.03, 21.732], [6.567, 8.653, 20.138], [6.199, 7.306, 17.658], [9.17, 0.704, 15.21], [8.212, 3.531, 21.734], [0.774, 8.033, 17.868], [4.217, 3.531, 23.314], [6.801, 5.284, 22.218], [4.119, 5.477, 19.508], [3.937, 4.975, 14.269], [5.684, 7.032, 21.925], [0.118, 1.781, 23.735], [0.117, 8.782, 23.737], [0.489, 1.971, 18.161], [1.595, 5.226, 20.088], [7.497, 3.55, 19.016], [5.06, 0.256, 19.285], [1.891, 3.41, 17.972], [2.964, 0.032, 21.726], [5.365, 8.78, 23.74], [1.79, 8.822, 20.125], [9.469, 3.531, 23.315], [9.64, 9.815, 16.679], [1.55, 5.286, 22.213], [2.371, 5.998, 17.479], [8.545, 5.172, 14.411], [9.367, 2.866, 18.751], [1.554, 1.783, 22.211], [0.433, 7.034, 21.922], [5.547, 9.431, 16.532], [6.804, 1.781, 22.22], [2.09, 1.825, 19.961], [7.235, 0.4, 17.742], [5.158, 0.84, 17.33], [7.679, 8.789, 16.952], [5.689, 3.532, 21.928], [3.192, 0.68, 17.633], [1.553, 8.784, 22.21], [0.438, 0.033, 21.921], [0.116, 5.283, 23.737], [5.362, 5.283, 23.74], [6.841, 5.225, 19.92], [2.93, 3.877, 19.684], [9.467, 7.032, 23.314], [8.215, 0.025, 21.734], [2.656, 3.855, 15.367], [6.972, 1.928, 20.09], [0.225, 5.34, 16.191], [7.206, 10.473, 19.656], [2.962, 3.534, 21.73], [9.472, 0.029, 23.314], [8.175, 5.284, 23.688], [8.178, 1.784, 23.689], [1.573, 7.313, 16.029], [2.922, 5.288, 23.684], [5.34, 0.967, 15.106], [4.001, 8.137, 19.133], [6.802, 8.782, 22.218], [2.957, 7.041, 21.728], [0.436, 3.534, 21.922], [2.925, 1.784, 23.683], [4.214, 7.033, 23.313], [5.366, 1.781, 23.74], [2.376, 7.045, 19.317], [8.82, 9.074, 18.844], [8.175, 8.781, 23.69], [5.639, 6.946, 19.516], [7.092, 6.938, 13.009], [0.62, 0.056, 18.716], [8.954, 5.535, 16.102], [6.085, 9.775, 12.937], [1.712, 4.564, 16.684], [10.197, 3.138, 13.441], [5.769, 2.981, 17.662], [2.628, 0.041, 13.023], [5.826, 1.894, 12.709], [10.252, 10.466, 13.696], [4.968, 7.574, 16.291], [0.134, 1.793, 16.201], [6.054, 4.282, 16.426], [2.479, 6.358, 14.146], [1.568, 6.5, 12.59], [1.75, 2.071, 13.875], [4.978, 5.658, 15.957], [7.708, 4.573, 17.041], [3.297, 8.101, 16.151], [5.938, 9.688, 14.72]]}, "structure_after_r2SCAN": {"cell_angstrom": [10.5, 10.5, 29.0], "elements": "O Si Si Si O O O Si O O O Si Si O Si O Si Si Si O Si O O Si O O O Si Si O O O O O Si O O Si O O Si O O O O Si O O Si O O O O Si O Si O O O Si Si O O Si O O O O O O O O Hf O O Hf O O O O Hf O O Hf Hf O Hf O O O Hf O Hf O O O O O Hf O Hf O O O Hf O O Hf O O Hf Hf O O Hf O O O O Hf Hf O O O O Hf O Hf O O Hf O O O Hf O O O Hf O Hf O O Hf Ac O Al O Al O O O O O Al O Al O Al Ac O O O Al", "tags": "11100011111001000110111001011001110001011000001100101011000001110010000121212211121221122211111221212111221211112122221122111122221211222222112111111111111111111111", "positions_angstrom": [[5.502, 3.359, 14.748], [3.576, 4.619, 11.408], [6.572, 7.137, 9.197], [1.159, 3.825, 6.048], [6.919, 7.622, 6.064], [6.469, 1.469, 6.285], [9.84, 4.451, 10.017], [9.339, 4.455, 13.145], [7.518, 9.459, 15.023], [7.568, 0.606, 11.179], [3.303, 8.665, 10.993], [8.874, 3.632, 6.374], [10.361, 4.846, 8.549], [7.617, 1.746, 14.669], [3.841, 4.795, 5.852], [1.033, 4.197, 7.635], [7.846, 0.888, 6.963], [6.115, 0.384, 11.863], [4.445, 9.313, 10.054], [4.77, 3.497, 5.453], [8.231, 4.454, 10.367], [9.797, 1.114, 9.958], [5.481, 7.651, 14.543], [8.081, 8.376, 6.948], [1.217, 0.791, 8.285], [8.129, 4.566, 11.962], [1.856, 8.238, 7.466], [10.086, 9.012, 17.991], [0.407, 0.042, 9.46], [8.982, 2.022, 6.667], [10.392, 9.069, 8.917], [4.754, 5.298, 12.366], [5.61, 8.09, 10.13], [8.868, 8.132, 12.472], [2.26, 1.358, 7.182], [3.602, 4.779, 7.451], [3.718, 9.927, 8.675], [8.206, 1.388, 9.933], [2.317, 4.683, 5.26], [7.758, 2.966, 9.911], [6.078, 1.919, 14.255], [7.567, 8.204, 8.507], [1.594, 2.268, 6.033], [10.159, 4.002, 5.422], [4.715, 6.122, 5.53], [6.066, 3.047, 6.336], [1.058, 8.181, 12.266], [5.072, 0.171, 10.638], [0.318, 7.854, 7.941], [0.245, 6.421, 8.715], [2.397, 5.702, 11.202], [8.157, 9.908, 6.406], [1.318, 10.349, 10.771], [4.162, 3.597, 8.393], [-0.083, 5.559, 12.711], [10.154, 8.62, 13.241], [7.372, 3.883, 5.812], [3.384, 2.216, 7.994], [7.768, 0.681, 8.548], [3.17, 9.232, 7.299], [5.41, 7.195, 6.54], [4.059, 3.986, 9.964], [7.332, 5.854, 9.934], [2.131, 9.413, 11.826], [5.585, 6.609, 8.055], [2.811, 0.039, 6.406], [3.058, 3.517, 12.53], [9.612, 7.793, 6.82], [8.996, 4.578, 7.696], [4.389, 8.449, 6.608], [5.712, 3.369, 7.908], [0.103, 7.881, 14.584], [3.989, -0.273, 23.132], [8.424, 6.931, 16.323], [5.462, -0.272, 21.747], [2.777, 10.097, 19.338], [2.697, 8.484, 23.504], [7.982, 6.726, 21.552], [6.361, 8.352, 19.962], [5.983, 7.052, 17.502], [9.009, 0.395, 15.129], [7.985, 3.227, 21.554], [0.555, 7.716, 17.735], [3.989, 3.227, 23.134], [6.574, 4.98, 22.038], [3.917, 5.176, 19.34], [3.784, 4.732, 14.205], [5.457, 6.728, 21.745], [-0.11, 1.477, 23.555], [-0.11, 8.478, 23.557], [0.337, 1.669, 18.008], [1.384, 4.919, 19.907], [7.335, 3.254, 18.897], [4.851, -0.054, 19.135], [1.704, 3.129, 17.812], [2.736, -0.272, 21.546], [5.137, 8.476, 23.56], [1.566, 8.511, 19.958], [9.241, 3.227, 23.135], [9.467, 9.521, 16.562], [1.323, 4.982, 22.033], [2.169, 5.713, 17.3], [8.353, 5.044, 14.318], [9.196, 2.526, 18.605], [1.327, 1.479, 22.031], [0.205, 6.73, 21.742], [5.325, 9.187, 16.412], [6.577, 1.477, 22.04], [1.877, 1.528, 19.796], [7.05, 0.12, 17.596], [4.953, 0.586, 17.207], [7.471, 8.499, 16.844], [5.461, 3.228, 21.748], [2.996, 0.433, 17.493], [1.326, 8.48, 22.03], [0.21, -0.271, 21.741], [-0.112, 4.979, 23.557], [5.135, 4.979, 23.56], [6.631, 4.934, 19.762], [2.737, 3.581, 19.516], [9.239, 6.728, 23.134], [7.987, -0.279, 21.554], [2.479, 3.575, 15.219], [6.745, 1.633, 19.927], [0.028, 5.035, 16.052], [6.994, 10.183, 19.504], [2.734, 3.23, 21.55], [9.244, -0.275, 23.134], [7.948, 4.98, 23.508], [7.95, 1.48, 23.509], [1.342, 7.046, 15.876], [2.694, 4.984, 23.504], [5.217, 0.74, 15.011], [3.784, 7.835, 18.974], [6.575, 8.478, 22.038], [2.73, 6.737, 21.548], [0.209, 3.23, 21.742], [2.698, 1.48, 23.503], [3.986, 6.73, 23.133], [5.138, 1.477, 23.56], [2.152, 6.736, 19.142], [8.636, 8.815, 18.734], [7.948, 8.477, 23.51], [5.427, 6.655, 19.351], [6.937, 6.86, 12.854], [0.473, -0.251, 18.542], [8.768, 5.274, 16.02], [6.02, 9.614, 12.837], [1.523, 4.275, 16.523], [9.959, 2.997, 13.287], [5.568, 2.726, 17.569], [2.586, -0.222, 13.053], [5.785, 1.758, 12.669], [10.116, 10.246, 13.582], [4.72, 7.361, 16.162], [-0.008, 1.503, 16.039], [5.853, 4.064, 16.376], [2.314, 6.115, 14.064], [1.427, 6.32, 12.514], [1.497, 1.849, 13.676], [4.766, 5.426, 15.894], [7.527, 4.304, 16.948], [3.04, 7.867, 16.059], [5.75, 9.464, 14.613]]}, "run_times": ["melt and quench of 2 cells with the learned potential PET-MAD, 64 runs (164 atoms): 2,962 to 7,570 s each on 4 vCPUs (AMD EPYC).", "r²SCAN relaxation, 128 runs (164 atoms): 256 to 1,338 s each on 16 vCPUs (AMD EPYC, Intel Xeon).", "HSE06 single point, 4 runs (164 atoms): 573 to 1,251 s each on 16 vCPUs (AMD EPYC, Intel Xeon)."]}